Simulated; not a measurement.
{"formula": "CuSbS2", "space_group": "Pnma", "property": "point defect", "of": {"defect": "Co on Cu's site"}, "method": {"name": "r²SCAN+rVV10 supercell at one k-point, searched from several starting structures in PBEsol, corrected for its size, and set against HSE06's band edges", "program": "VASP 6.6.1, with our DFT code for the band edges and the permittivity, and pydefect 0.10.1 for the correction", "known_error": "Twenty-nine levels of Ti to Cu, nearly all in tetrahedral semiconductors, were 0.2 eV from measured ones on average, but both in gaps of over 3.5 eV were 0.8 too high; formation energies were 0.5 eV off for Schottky and Frenkel pairs, nearly all in halides, and a like calculation of neutral oxygen vacancies was 0.8 eV off."}, "notes": ["Charges from +4 to −2 were calculated, in a supercell of 64 atoms whose images lie 9.7 Å apart. There, at one mean-value k-point, away from Γ, VASP relaxed 35 defect structures with PBEsol, and then, with r²SCAN+rVV10, the best at each charge that the defect held. A relaxation stops, often at its first step in the second functional, once it is predicted to gain under 4 meV more in the first or 8 meV in the second, and that gain is counted. One that runs out of steps may have up to 50 meV left. The size correction (after Kumagai and Oba) uses a static permittivity of 15 to 38 by axis.", "The remaining notes are on the crystal's structure and ground state.", "r²SCAN+rVV10 puts Cu's and Ag's filled d levels too high, so such a compound's gap is typically 0.6 to 1.1 eV too narrow, and can close."], "caution": "Some of these results are doubtful; see the notes after them.", "values": {"host_band_gap_eV": 1.62, "stable_charges": [1, 0, -1, -2], "transition_levels": [{"charges": "+1/0", "above_valence_band_eV": 1.0, "below_conduction_band_eV": 0.62}, {"charges": "0/-1", "above_valence_band_eV": 1.55, "below_conduction_band_eV": 0.07}, {"charges": "-1/-2", "above_valence_band_eV": 1.58, "below_conduction_band_eV": 0.04}], "formation_energy_with_fermi_level_at_valence_band_top_eV": {"+2": 0.02, "+1": -0.19, "0": 0.81, "-1": 2.37, "-2": 3.95}, "formation_energy_with_fermi_level_in_mid_gap_eV": 0.62, "growth_for_these_energies": {"favours_the_defect": "most", "chemical_potentials_from_elements_at_0_K_eV": {"Co": -0.69, "Cu": -0.25}, "in_equilibrium_with": ["elemental Sb", "solid Sb₂S₃ from the Materials Project", "solid CuCo₂S₄ from the Materials Project"]}, "unpaired_electrons": {"+1": 3, "0": 2, "-1": 1, "-2": 0}, "capture_of_a_carrier": {"charge_before": 0, "captures": "hole", "zero_phonon_line_eV": 1.0, "relaxation_energy_eV": 0.21, "mean_phonon_energy_meV": 20, "huang_rhys_factor": 10.6, "classical_barrier_to_nonradiative_capture_eV": 0.75, "emission_peak_if_radiative_eV": 0.79, "emission_width_at_300_K_eV": 0.25}}, "structure": {"cell": {"a": 6.045, "b": 3.772, "c": 14.41}, "sites": [["Cu", "4c", 0.2458, 0.25, 0.1736], ["Sb", "4c", 0.2738, 0.25, 0.9364], ["S", "4c", 0.1216, 0.25, 0.3224], ["S", "4c", 0.378, 0.25, 0.5986]], "relaxed_in": "r²SCAN+rVV10", "starting_structure": "a measured one from the Crystallography Open Database"}, "ground_state": {"method": "r²SCAN+rVV10", "program": "our DFT code", "energy_above_hull_meV_per_atom": 2, "magnetic_order": "none"}, "notes_on_the_results": {"notes": ["Aligned by the mean electrostatic potential, HSE06's valence-band top lies 0.56 eV below r²SCAN+rVV10's, and its conduction-band bottom 0.08 eV above r²SCAN+rVV10's, whose gap is 0.98 eV with the supercell's settings. These values leave out spin–orbit coupling, which hardly changes the ground state's gap. Unless it is said below, a deep level stays put while those edges move, so its depth changes by that edge's shift.", "At a charge of +1, with three unpaired electrons and 83% of the atoms' spin on one Co, it has 4 S at 2.24 to 2.29 Å, where Cu had 4 S at 2.27 to 2.30 Å. At a charge of 0, with two unpaired electrons and 91% of the atoms' spin on one Co, it has 4 S at 2.25 to 2.28 Å, where Cu had 4 S at 2.27 to 2.30 Å. At a charge of −1, with one unpaired electron and 78% of the atoms' spin on one Co, it has 4 S at 2.21 Å, where Cu had 4 S at 2.27 to 2.30 Å. At a charge of −2, it has 4 S at 2.19 Å and 1 Sb at 2.56 Å, where Cu had 4 S at 2.27 to 2.30 Å, and lies 0.3 Å off the site.", "These energies put the crystal 2 meV per atom above its competing phases of other formulas, which is within the functional's error, so it is taken as level with them, which narrows the chemical potentials' range or fixes them.", "At a charge of 0 the defect can capture a hole from the valence-band top, which frees 1.00 eV. The atoms then move, by 3.0 amu^½ Å in mass-weighted distance, and give 0.21 eV to phonons, so the emission peaks at 0.79 eV. Of that relaxation, 0.07 eV is the correction for the cell's size, mostly for the ions' polarisation beyond it. The motion and its forces are only those within the cell. By the forces that set off that motion, the phonons' mean energy is 20 meV, and so the Huang–Rhys factor is 11. That makes the band 0.15 eV wide at half its height in the cold, and 0.25 eV at 300 K. The two states' parabolas cross 0.75 eV up, which is the classical barrier to capture without light. Any error in HSE06's gap passes into these energies. Stiff modes rule the phonons' mean energy, so the Huang–Rhys factor is a lower bound. This isn't the light of a transition within Co's own d or f shells, which wasn't calculated. In our tests in GaN, this method's emission peaks were 0.15 to 0.9 eV too low.", "Where Co has a partly filled d or f shell, its levels are less sure, since r²SCAN misplaces such a shell. That near the conduction-band bottom, and at so high a charge, (−1/−2) may not lie in the gap at all, given the error of the correction for the cell's size.", "With the Fermi level at the valence-band top, the formation energy is 1.07 eV at a charge of +4. By these runs that charge is never stable, and in a larger cell the defect may not keep it.", "With the Fermi level less than 0.19 eV above the valence-band top its energy is below zero, so it would form until it had pushed the Fermi level back.", "At a charge of +2, where it isn't stable, the last carriers may be the band's own, which only so small a cell holds near the defect. The level (0/−1) lies inside r²SCAN's own conduction band, and would leave the gap if it moved with that edge to HSE06's. The level (−1/−2) lies inside r²SCAN's own conduction band, and would leave the gap if it moved with that edge to HSE06's. The charge −1 is stable by only 0.02 eV, which is within this method's error, so it may not be stable at all. Only the nearest neighbours are listed, so longer bonds may be left out.", "The remaining notes are on the crystal's structure and ground state.", "Learned potentials relaxed some other structures of this formula and put them higher, and DFT didn't calculate them, so one may still be lower."]}, "run_times": {"this_property": ["Our DFT code, r²SCAN single point, 2 runs (16 atoms): 13 s (30 k-points) and 25 s (120 k-points) on 4 vCPUs (Intel Xeon).", "Our DFT code, r²SCAN single point with band energies (16 atoms, 30 k-points, bands at 56 k-points): 8 s on 16 vCPUs (AMD EPYC).", "Our DFT code, r²SCAN single point with band energies, 5 runs (16 atoms): from 12 s (30 k-points, bands at 15 k-points) to 23 s (30 k-points, bands at 29 k-points) on 4 vCPUs, summing to 89 s.", "Our DFT code, HSE06 single point with band energies (16 atoms, 64 k-points, bands at 4 k-points): 4.4 min on 16 vCPUs (AMD EPYC).", "Our DFT code, r²SCAN DFPT Γ-point phonons, permittivity and Born charges with their ground state (16 atoms, 80 k-points, further k-points of its own for the field's response): 1.9 min on 16 vCPUs (AMD EPYC).", "pydefect, finite-size charge corrections, 36 runs: 2 to 4 s each on 4 vCPUs, summing to 1.7 min.", "Its runs, timed or not, include those on the perfect crystal, and any on an element, but not those behind its hull of competing phases."]}}